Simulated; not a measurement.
{"formula": "LaCu3Pd4O12", "space_group": "Im-3", "property": "magnetic ordering temperature, exchange couplings and magnons", "method": {"name": "r²SCAN linear response, with a classical Monte Carlo", "program": "The DFT code and UppASD 6.0.2"}, "notes": ["These values belong to the calculated collinear order, which may well not be the real one, and another order would have others.", "The spins are turned slightly, with all the electrons free to relax, and the energy is mapped on E = −Σ J e·e over pairs of unit vectors, so a positive J favours parallel spins.", "The response leaves out the U with which the crystal was relaxed.", "The model leaves out anisotropy, which can hold a collinear order against a small gain.", "The Curie–Weiss temperature is much rougher than an ordering temperature, and can have the wrong sign where couplings compete.", "A coupling's neighbours are the number of such pairs that an atom of its first site has, on average.", "The remaining notes are on the crystal's structure and ground state.", "r²SCAN+U can choose the wrong magnetic order, or give one to a crystal that really has none."], "caution": "Some of these results are doubtful; see the notes after them.", "values": {"curie_temperature_K": null, "mean_field_temperature_K": null, "curie_weiss_temperature_K": -53, "model_keeps_the_order": false, "magnon_bandwidth_meV": null, "mean_spins_with_what_they_induce_μB": {"Cu": 1.08}, "chief_couplings": [{"pair": "Cu–Cu", "distance_Å": 3.77, "neighbours": 4, "J_meV": 1.3}, {"pair": "Cu–Cu", "distance_Å": 5.33, "neighbours": 8, "J_meV": 0.47}, {"pair": "Cu–Cu", "distance_Å": 6.53, "neighbours": 8, "J_meV": -0.12}, {"pair": "Cu–Cu", "distance_Å": 7.54, "neighbours": 2, "J_meV": -10.7}, {"pair": "Cu–Cu", "distance_Å": 7.54, "neighbours": 4, "J_meV": -0.1}, {"pair": "Cu–Cu", "distance_Å": 8.43, "neighbours": 8, "J_meV": -0.13}, {"pair": "Cu–Cu", "distance_Å": 8.43, "neighbours": 8, "J_meV": -0.01}, {"pair": "Cu–Cu", "distance_Å": 10.66, "neighbours": 4, "J_meV": 0.09}, {"pair": "Cu–Cu", "distance_Å": 10.66, "neighbours": 4, "J_meV": -0.03}, {"pair": "Cu–Cu", "distance_Å": 10.66, "neighbours": 4, "J_meV": 0.01}, {"pair": "Cu–Cu", "distance_Å": 15.08, "neighbours": 2, "J_meV": 0.6}, {"pair": "Cu–Cu", "distance_Å": 15.08, "neighbours": 4, "J_meV": 0.0}]}, "structure": {"cell": {"a": 7.539}, "sites": [["La", "2a", 0, 0, 0], ["Cu", "6b", 0, 0.5, 0.5], ["Pd", "8c", 0.25, 0.25, 0.25], ["O", "24g", 0, 0.1701, 0.3063]], "relaxed_in": "r²SCAN+U (U = 3 eV on Cu)", "starting_structure": "a calculated one from the Alexandria database"}, "ground_state": {"method": "r²SCAN+U", "program": "dft", "energy_above_hull_meV_per_atom": 0, "magnetic_order": "ferromagnetic", "kind_of_order_is_decided_in_this_method": false}, "notes_on_the_results": {"notes": ["An oxide or a halide without a gap is often a false metal, whose couplings can be far from the real crystal's.", "In this calculation it is a metal. The moment on Pd (0.14 μB) counts as induced, and not as a spin. Induced moments are by Hirshfeld's partitioning.", "All of one atom's couplings add up to: Cu −13.7 meV. The model fades them out between 12 and 24 Å, and each sum is of the faded ones, though the chief couplings are given whole.", "Cooled in UppASD, the model ends in a spiral or canted state, 18 meV per spin below this order. In that state the Cu–Cu pairs at 3.77 Å that are parallel in this order have a mean cosine of +0.11, and the Cu–Cu pairs at 7.54 Å that are parallel in this order have a mean cosine of −0.48.", "In a classical Monte Carlo (UppASD) the cooled state orders at 22 K, against 90 K in mean field. Since that state isn't the collinear order that was calculated, neither of its temperatures is given as a value. Couplings from small turns may not hold so far from the calculated order, so they suggest only that turning some spins would lower it. Moments this small change their size as they turn, which the model leaves out, so the temperatures may be wrong by a factor of two or more.", "The response is on a k-mesh of 512 points, with a smearing of 0.1 eV.", "A metal's distant couplings converge slowly. In our test on 142 metals of up to 16 atoms, by the force theorem, a k-mesh 1.5 times as fine, with the couplings faded out by 36 Å, changed the mean-field temperature by a median 1%. It changed those stiffnesses and magnon speeds that we would give as values by a median 3%, and one in ten by over 14%, and it reversed the order's stability against small turns in 9 of the metals.", "The remaining notes are on the crystal's structure and ground state.", "The magnetic order is undecided, since the lowest states are too close to rank with confidence.", "The crystal comes out as a metal with its U, which suits insulators: a U favours moments, and an order of charges or orbitals that would open a gap can be missed."]}, "run_times": {"this_property": ["r²SCAN single point (20 atoms, 4×4×4 k-mesh, spin-polarised, light settings): 9 s on 4 vCPUs (AMD EPYC).", "r²SCAN single point with exchange couplings (20 atoms, 8×8×8 k-mesh, spin-polarised): 23 min on 8 vCPUs (Intel Xeon).", "UppASD, classical Heisenberg Monte Carlo temperature scan with the model's ground state (3 spins and 1,185 couplings per cell, supercells of some thousands of spins): 7.6 min on 2 vCPUs (AMD EPYC).", "Together these used 3.3 vCPU-hours."]}}